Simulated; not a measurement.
{"formula": "Ca2MgAs2", "space_group": "Cmc2_1", "property": "second-order optical susceptibility", "method": {"name": "r²SCAN perturbation theory to third order, for the electrons at low frequency with the ions held, on the structure from r²SCAN+rVV10", "program": "The DFT code, with our own scripts for the figures over directions", "known_error": "In our tests on 17 crystals with gaps over 1.5 eV in r²SCAN, a main entry was typically 15% from the one measured with infrared light and at worst 3 times it, in NaNO₂, and small entries were far rougher."}, "notes": ["The response has local fields but no excitons, and keeps r²SCAN's own gap, which is about 1.6 eV on its k-mesh, though a mesh can miss the band edges.", "d is half of χ⁽²⁾, in Voigt's notation with x, y and z along a, b and c. Symmetry, and Kleinman's at low frequency, gives the entries that aren't listed, and all change sign in the inverted crystal.", "A powder's d is Kurtz and Perry's root mean square over orientations, which ignores phase matching. The largest d is a size, without its sign.", "The remaining notes are on the crystal's structure and ground state.", "The gap in r²SCAN+rVV10 is typically 20 to 30% too narrow, by our tests."], "structure": {"cell": {"a": 4.284, "b": 16.198, "c": 7.205}, "sites": [["Ca", "4a", 0, 0.0345, 0], ["Ca", "4a", 0, 0.2013, 0.3364], ["Mg", "4a", 0, 0.4022, 0.157], ["As", "4a", 0, 0.1767, 0.7513], ["As", "4a", 0, 0.4383, 0.7918]], "relaxed_in": "r²SCAN+rVV10", "starting_structure": "a calculated one, made by putting other elements into a structure from the Materials Project or the Crystallography Open Database and relaxing it with the learned potential PET-OMat"}, "values": {"powder_d_pm_per_V": 7.65, "largest_d_with_pump_and_harmonic_polarised_alike_pm_per_V": 13.3, "light_polarised_for_that_d": "at θ = 51° from z and φ = 90° from x", "d_pm_per_V": {"d32": -10.5, "d33": -5.17, "d31": 4.96}, "refractive_indices_for_light_polarised": {"along a": 2.797, "along b": 2.791, "along c": 2.778}, "miller_ratio_pm_per_V": 0.025}, "ground_state": {"method": "r²SCAN+rVV10", "program": "dft", "energy_above_hull_meV_per_atom": 0, "magnetic_order": "none"}, "notes_on_the_results": {"notes": ["Miller's ratio is the powder's d over the cube of the mean linear susceptibility. The run bounds its own numerical error at 0.03 pm/V in an entry of d."]}, "run_times": {"this_property": ["r²SCAN DFPT Raman tensors and χ⁽²⁾ with their ground state (10 atoms, 48 k-points, 162-point k-mesh for the density and further k-points of its own for the field's response): 4.1 min on 16 vCPUs (AMD EPYC)."]}}